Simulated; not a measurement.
{"film": "amorphous In–Zn oxide (In:Zn = 5:1)", "defect": "one added H", "method": "Plane-wave PAW DFT in VASP 6.6.1, with the potentials In_d, Ga_d_GW, Zn, O and H, at 450 eV, in a periodic amorphous cell of about 72 metal atoms, made self-consistent at the one k-point (¼, ¼, ¼). Each run begins with a rough one in PBEsol, which in a charged cell gives a BRMIX warning, as it starts from neutral atoms. Every run is a single point at a structure that r²SCAN relaxed in our DFT code, in a cell that a learned potential had quenched. A defect's structure is a minimum from a search about one site. It needn't be the lowest there, nor its charge the stable one. The cell has one defect for about 100 O, and a uniform background cancels any charge. Its O are matched to the perfect film's by the least movement, which also names any vacant site, and a distance from the defect is from the nearest of that site and its H. r²SCAN and LAK are meta-GGAs, and HSE06 is a screened hybrid. A shift is a core electron's binding energy, as XPS sees it, less its element's mean in the perfect cell. An initial-state shift has no hole, and is that of the depth of r²SCAN's 1s level, for the metals too. A shift with the hole comes from the cost in total energy of taking an electron from one atom's O 1s, In 3d, Ga 2p or Zn 2p shell and out of the cell, while the valence electrons relax, without spin, and the atoms and the other core electrons are held. That cost less the 1s level's depth is set against its mean over eight O, or two atoms of that metal, drawn at random from the perfect cell, and the difference is added to the initial-state shift. A defect's cell is aligned with the perfect one on the levels of the half of the atoms that lie furthest from the defect. The atoms described are any hydroxyl's O, the nearest metal to any H on metal and, where electrons are trapped, the nearby metal or pair of metals whose spheres gain most s electrons in r²SCAN. Beside an H, those must also match the metals that hold the electrons in our DFT code. If that leaves no O or no metal, the most changed one is added, which is that within 4 Å whose 1s level the defect moves most, up or down. In, Ga and Zn count as bonded to O within 2.65, 2.35 and 2.5 Å, and to H within 2.45, 2.2 and 2.25, and H to O within 1.3.", "film's_making": "The film is modelled by 7 cubic, periodic and stoichiometric cells of 174 atoms, with no surface and no hydrogen of their own. A learned potential cooled each from a melt, at 30 K/ps from 1,900 to 700 K, at no pressure. Most compositions were cooled more slowly, but those like this one then tend to crystallise. 1 more of this film's cells was dropped for beginning to crystallise. r²SCAN relaxed the cells to zero pressure, though a cube keeps a shear stress of about 1 GPa, and aged them: it put a vacancy (neutral, and +2) or a proton at each O, or a hydride beside each metal atom, relaxed, undid that and relaxed again, and kept any form that was over 0.04 eV lower with no O–O or metal–metal bond. A wider search can still find lower ones. A sputtered or ALD film isn't made so, and its structure may differ.", "known_errors": "An initial-state shift can have the wrong sign beside a defect: in our first 450 or so defects, r²SCAN's hole added 0.4 to 1.0 eV at a hydroxyl, and took 0.3 to 1.0 eV from a metal with trapped electrons, 0.2 ± 0.1 from a hydride's metal and 0.1 ± 0.2 from an O beside a vacancy. Beside a charged defect that was alone, with no free carriers, the shifts would be roughly 0.2 eV higher for each positive charge and lower for each negative one, which can be 100% of them, and that isn't added. The few drawn atoms leave the zero of the shifts with a hole unsure by about 0.04 eV, or 8% of a shift of 0.5 eV. In five defects' cells, a cutoff of 600 eV or four k-points moved r²SCAN's shifts by at most 0.01 eV, or 2% of their mean size. Between gases, such shifts were within about 5% of those of PySCF with all electrons, though each metal had only two or three gases. No larger cell was tried, and no second code has repeated a film.", "lab_check": "Against hydroxyls' measured O 1s shifts in eight crystalline hydroxides and oxyhydroxides, r²SCAN's were 14% (0.16 eV) off on average, mostly too small, which passes our bar of 25%. LAK's and HSE06's were 12% off. In amorphous InGaZnO₄, ZnGa₂O₄ and ZnAl₂O₄, seven separations of O 1s from a metal's line, less the same in that metal's own oxide, were 92% (0.23 eV) off in r²SCAN, which misses that bar, though the sources themselves scatter by 0.1 to 0.3 eV. The shifts of metal–metal bonds in GaSe and InSe had the right sign and were 33% too small, but are too few for a test. No shift at a vacancy or a hydride was checked.", "series": "XPS shifts: added H atoms in amorphous In–Zn oxide (In:Zn = 5:1)", "cell": {"name": "cell 1, site 140", "atoms_with_no_defect": "In60 Zn12 O102", "side_Å": 13.3, "film's_density_g/cm³": 6.63}, "charge": "−1", "hydrogen_is": "a hydroxyl", "atoms_within_4_Å_of_the_defect_or_described_below,_by_their_numbers_in_this_cell,_xyz_in_Å": "H 174: 0.00 0.00 0.00; O 140: 0.89 -0.48 0.11; O 98: -1.47 0.73 0.04; In 37: -0.49 -2.31 1.06; In 55: 2.11 1.55 -0.74; In 29: 1.63 -1.68 -1.50; In 13: -1.40 1.32 2.11; O 104: 0.77 1.08 2.53; In 43: -1.06 2.50 -0.96; O 127: 0.47 1.16 -2.65; O 83: -1.28 -0.87 2.49; O 153: -1.78 -2.35 -0.56; O 134: 0.83 2.99 -0.09; Zn 67: 2.47 0.15 1.89; In 5: -3.00 -0.68 -0.77; O 143: 2.89 0.02 -1.95; O 93: 1.01 -3.35 -0.22; O 164: 0.32 -2.10 -2.96; O 158: 1.21 -2.73 2.42; O 121: 3.68 1.14 0.57; In 34: -0.48 -0.40 -3.86; In 54: 0.31 -0.58 3.88; In 57: -4.05 2.13 3.64", "about_this_form": ["In r²SCAN this form's highest filled level lies over the conduction edge or within 0.3 eV of it, so in a larger cell the band may take its electrons.", "Its H is bonded as at charge +1, and metals nearby trap the two further electrons. Except in Ga-rich films with no In, such forms nearly always lie over their site's form at +1 in HSE06, even with the Fermi level at the conduction edge.", "The film doesn't go back once this defect is undone, so its changes include a lasting rearrangement."], "atoms": [{"line": "O 1s of atom 140", "is": "a hydroxyl's O", "neighbours_(and_how_many_O_each_metal_has)": "In at 2.14 Å (5 O), Zn at 2.46 Å (5 O), In at 2.48 Å (6 O), In at 2.52 Å (6 O); H at 1.012 Å", "from_the_defect_Å": 1.01, "in_the_perfect_film": "Zn at 2.07 Å (5 O), In at 2.13 Å (5 O), In at 2.36 Å (6 O), In at 2.42 Å (6 O)", "moved_from_there_Å": 0.29, "initial-state_shift_in_r²SCAN_eV": 0.95, "of_which_the_change_from_the_perfect_film_eV": 0.76, "shift_with_the_hole_eV": {"r²SCAN": 1.41, "LAK": 1.54, "HSE06": 1.4}}, {"line": "In 3d of atom 57", "is": "a metal with a share of the trapped electrons", "neighbours": "O at 2.16, 2.22, 2.26, 2.26 and 2.34 Å; nearest metal Zn at 3.12 Å", "from_the_defect_Å": 5.85, "in_the_perfect_film": "O at 2.13, 2.15, 2.17, 2.23, 2.24 and 2.32 Å; nearest metal Zn at 3.08 Å", "moved_from_there_Å": 0.15, "s_electrons_gained_in_r²SCAN": 0.08, "initial-state_shift_in_r²SCAN_eV": 0.21, "of_which_the_change_from_the_perfect_film_eV": 0.37, "shift_with_the_hole_eV": {"r²SCAN": -0.52, "LAK": -0.58, "HSE06": -0.65}}, {"line": "In 3d of atom 13", "is": "a metal with a share of the trapped electrons", "neighbours": "O at 2.12, 2.15, 2.22 and 2.23 Å; nearest metal In at 3.11 Å", "from_the_defect_Å": 2.85, "in_the_perfect_film": "O at 2.01, 2.04, 2.05 and 2.13 Å; nearest metal In at 3.10 Å", "moved_from_there_Å": 0.62, "s_electrons_gained_in_r²SCAN": 0.07, "initial-state_shift_in_r²SCAN_eV": 0.21, "of_which_the_change_from_the_perfect_film_eV": 0.06, "shift_with_the_hole_eV": {"r²SCAN": -0.61, "LAK": -0.7, "HSE06": -0.73}}], "other_atoms_within_4_Å": {"columns": "the atom (and its neighbours), its distance from the defect in Å, its initial-state shift in r²SCAN, and the change in that from the perfect film, in eV", "rows": ["O 98 (In3) 1.64 0.17 0.23", "In 37 (6 O) 2.58 0.04 0.03", "In 55 (6 O) 2.73 0.33 -0.02", "In 29 (5 O) 2.78 0.38 0.13", "O 104 (In3Zn) 2.86 -0.32 -0.69", "In 43 (6 O) 2.88 0.08 0.21", "O 127 (In5) 2.93 0.01 0.00", "O 83 (In4) 2.94 0.32 -0.37", "O 153 (In3) 3.01 -0.43 0.08", "O 134 (In3) 3.10 0.18 -0.18", "Zn 67 (5 O) 3.11 0.31 0.18", "In 5 (6 O) 3.17 -0.18 0.22", "O 143 (In4) 3.49 0.28 0.06", "O 93 (In4) 3.50 0.70 0.09", "O 164 (In3) 3.65 0.21 0.06", "O 158 (In4) 3.85 -0.06 0.05", "O 121 (In3Zn) 3.89 0.19 0.05", "In 34 (6 O) 3.91 0.05 0.05", "In 54 (5 O) 3.94 -0.27 -0.29"]}, "initial-state_shifts_in_r²SCAN_of_the_cell's_101_O_other_than_a_hydroxyl's": {"mean_change_from_the_perfect_film_of_the_11_within_4_Å_eV": -0.06, "greatest_eV": {"here": 0.7, "at_the_same_sites_in_the_perfect_film": 0.69}, "number_over_+0.8_eV": {"here": 0, "at_the_same_sites_in_the_perfect_film": 0}}, "rough_addition_to_the_shifts_beside_the_defect_if_it_were_alone,_with_no_background_or_free_carriers,_as_a_point_charge_in_the_film's_calculated_static_permittivity_eV": -0.17, "mean_seconds_for_one_hole_on_16_vCPUs,_with_the_last_two_starting_from_r²SCAN's_orbitals": {"the start in PBEsol": 271, "r²SCAN": 405, "LAK": 661, "HSE06": 2825}, "run_times": ["r²SCAN ground state, with core levels and field gradients, in VASP, 2 runs (174 to 175 atoms): 740 to 1,215 s each on 16 vCPUs (AMD EPYC, Intel Xeon).", "single points with a core hole in r²SCAN, then LAK, then HSE06, in VASP, 3 runs (175 atoms): 3,724 to 4,803 s each on 16 vCPUs (AMD EPYC).", "LAK ground state, with core levels and field gradients, in VASP (175 atoms): 819 s on 16 vCPUs (AMD EPYC).", "HSE06 ground state, with core levels and field gradients, in VASP (175 atoms): 2,209 s on 16 vCPUs (Intel Xeon)."]}